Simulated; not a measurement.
{"formula": "RbK5Bi2", "space_group": "P3m1", "property": "orbital make-up of the electronic states", "method": {"name": "r²SCAN+rVV10, with Löwdin's projections of the states", "program": "our DFT code", "known_error": "In our tests on 61 crystals, our DFT code and VASP agreed within 0.05 eV on a centre and 1 point on a share nine times in ten, but another choice of orbitals often changes a share by 10 to 60% of itself, and typically moves a centre by 0.1 eV, or by 0.3 for an early metal's d and 0.7 for a metal's p."}, "notes": ["Our DFT code projects the states on free atoms' orbitals, made orthogonal by Löwdin's method, and our own script averages over energy, so counts and shares are approximate.", "A shell's centre is the mean energy of the middle 80% of its filled states, over all its element's atoms, and its marks are the means around their 10% and 90% points. Its count includes its share of the bonds, so a formally empty shell has one too.", "Energies are from the valence-band top, and states are counted down to −17 eV. A shell may have gaps between its marks, so its centre is a mean and needn't be a level. Weight in a distant band can pull a mark far out, and the centre too.", "The shares of the highest filled and the lowest empty state are means over any states that are degenerate with them. Those within 0.3 eV can differ, since a flatter band nearby can outweigh that state.", "These states are calculated without spin–orbit coupling, which would split Bi 6p and Rb 4p, and could mix or swap the make-up of the band edges.", "The remaining notes are on the crystal's structure and ground state.", "Without spin–orbit coupling, the gap in r²SCAN+rVV10 of a compound of Pb, Bi or Po can be far wider than the real one, as it is in PbTe and Bi₂Te₃.", "With spin–orbit coupling a gap in r²SCAN+rVV10 is usually too narrow, so it needn't be nearer the real one than the gap without."], "caution": "Some of these results are doubtful; see the notes after them.", "structure": {"cell": {"a": 6.152, "c": 11.002}, "sites": [["Rb", "1a", 0, 0, 0], ["K", "1a", 0, 0, 0.3333], ["K", "1b", "1/3", "2/3", 0.4967], ["K", "1b", "1/3", "2/3", 0.8313], ["K", "1c", "2/3", "1/3", 0.1733], ["K", "1c", "2/3", "1/3", 0.6581], ["Bi", "1a", 0, 0, 0.6608], ["Bi", "1b", "1/3", "2/3", 0.1682]], "relaxed_in": "r²SCAN+rVV10", "starting_structure": "a calculated one from the Open Quantum Materials Database"}, "values": {"filled_shells": {"Rb 4p": {"electrons_per_atom": 6.0, "centre_eV": -12.15, "lower_mark_eV": -12.2, "upper_mark_eV": -12.1}, "K 3p": {"electrons_per_atom": 6.0, "centre_eV": -14.87, "lower_mark_eV": -15.1, "upper_mark_eV": -14.6}, "Bi 6s": {"electrons_per_atom": 1.8, "centre_eV": -8.97, "lower_mark_eV": -9.0, "upper_mark_eV": -8.9}, "Bi 6p": {"electrons_per_atom": 4.7, "centre_eV": -0.35, "lower_mark_eV": -0.9, "upper_mark_eV": -0.1}}, "shares_within_0.3_eV_of_the_valence_band_top_percent": {"Bi 6p": 91, "the rest": 9}, "shares_within_0.3_eV_of_the_conduction_band_bottom_percent": {"Bi 6p": 15, "Bi 6s": 15, "the rest": 69}, "shares_of_the_highest_filled_state_percent": {"Bi 6p": 94, "the rest": 6}, "shares_of_the_lowest_empty_state_percent": {"Bi 6s": 18, "the rest": 82}}, "ground_state": {"method": "r²SCAN+rVV10", "program": "our DFT code", "energy_above_hull_meV_per_atom": 11, "magnetic_order": "none"}, "notes_on_the_results": {"notes": ["The highest energy at which Rb 4p holds most of the states is −12.09 eV, and the next band begins 3.00 eV above that. The highest energy at which K 3p holds most of the states is −14.59 eV, and the next band begins 2.40 eV above that.", "At the conduction-band bottom the band is so light that few k-points lie near it, so the shares within 0.3 eV of it may be off by 10 points.", "The rest of the states lies in shells that aren't named, such as most elements' outer s, or in no orbital, as between the atoms. At the conduction-band bottom it is so large that the named shells are a poor description. Most metals' empty p shells aren't projected on, so their neighbours' counts and shares take in part of that weight.", "The remaining notes are on the crystal's structure and ground state.", "Spin–orbit coupling takes the ground state's density of states at the Fermi level from 0.00 to 0.24 per eV per atom."]}, "run_times": {"this_property": ["Our DFT code, r²SCAN+rVV10 single point with density of states (8 atoms, 108 k-points, 605-point k-mesh for the density of states): 31 s on 16 vCPUs (Intel Xeon)."]}}